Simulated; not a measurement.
{"formula": "ZnAl2GeN4", "space_group": "I-42m", "property": "point defect", "of": {"defect": "C on N's site"}, "method": {"name": "HSE06 supercell at one k-point, with the atoms held where r²SCAN left them after a search in PBEsol, and corrected for its size", "program": "VASP 6.6.1, with our DFT code for the band gap and the permittivities, and pydefect 0.10.1 for the correction", "known_error": "Only two deep acceptors' levels were checked, which were 0.06 and 0.13 eV deeper than measured."}, "notes": ["Charges from +3 to −1 were calculated, in a supercell of 80 atoms whose images lie 9.8 Å apart. There, at one mean-value k-point, away from Γ, VASP relaxed 17 defect structures with PBEsol, and then, with r²SCAN, the best at each charge that the defect held. A relaxation stops, often at its first step in the second functional, once it is predicted to gain under 4 meV more in the first or 8 meV in the second, and that gain is counted. One that runs out of steps may have up to 50 meV left. The size correction (after Kumagai and Oba) uses a static permittivity of 8.8 to 9.0 by axis.", "VASP then ran HSE06 on six of the defect's structures and on the perfect cell, with the atoms held. Those are the states that were stable in r²SCAN or might become so, and the hybrid hasn't tested any other charge. The valence-band top is the perfect cell's highest level, moved by r²SCAN's step from its k-point to the true top, and the gap of 4.2 eV is HSE06's by our DFT code.", "Only the nearest neighbours are listed, so longer bonds may be left out.", "The remaining notes are on the crystal's structure and ground state.", "The gap in r²SCAN is typically 20 to 30% too narrow, by our tests."], "caution": "Some of these results are doubtful; see the notes after them.", "structure": {"cell": {"a": 4.462, "c": 8.725}, "sites": [["Zn", "2a", 0, 0, 0], ["Al", "4d", 0, 0.5, 0.25], ["Ge", "2b", 0, 0, 0.5], ["N", "8i", 0.2334, 0.2334, 0.3693]], "relaxed_in": "r²SCAN", "starting_structure": "a calculated one from the Alexandria database"}, "values": {"host_band_gap_eV": 4.23, "stable_charges": [2, 0, -1], "further_charges_may_be_stable": true, "transition_levels": [{"charges": "+2/0", "above_valence_band_eV": 0.41, "below_conduction_band_eV": 3.82}, {"charges": "0/-1", "above_valence_band_eV": 1.74, "below_conduction_band_eV": 2.49}]}, "ground_state": {"method": "r²SCAN", "program": "our DFT code", "energy_above_hull_meV_per_atom": 9, "magnetic_order": "none"}, "notes_on_the_results": {"notes": ["As the Fermi level rises through the gap, the defect's charge goes from +2 to 0, then −1. (+2/0) lies 0.41 eV above the valence-band top and 3.82 eV below the conduction-band bottom. It takes more than one electron at once, but there the charge +1 lies 0.09 eV higher, so near that a negative U isn't shown. (0/−1) lies 1.74 eV above the valence-band top and 2.49 eV below the conduction-band bottom.", "Counting from the valence-band top, the study from r²SCAN's energies, in the same gap, has (+2/+1) at 0.06 eV; (+1/0) at 0.63 eV; (0/−1) at 1.90 eV.", "At a charge of −1, it has 1 Ge at 1.86 Å, 2 Al at 1.91 Å and 1 Zn at 1.97 Å, where N had 1 Ge at 1.86 Å, 2 Al at 1.89 Å and 1 Zn at 2.03 Å. At a charge of 0, with one unpaired electron and 49% of the atoms' spin on one C, it has 1 Ge at 1.89 Å, 2 Al at 1.96 Å and 1 Zn at 2.09 Å, where N had 1 Ge at 1.86 Å, 2 Al at 1.89 Å and 1 Zn at 2.03 Å. At a charge of +2, with one unpaired electron and 50% of the atoms' spin on one C, it has 1 N at 1.50 Å, 1 Ge at 1.88 Å and 1 Al at 2.08 Å, where N had 1 Ge at 1.86 Å, 2 Al at 1.89 Å and 1 Zn at 2.03 Å (of which 1 Zn is now 3.10 Å away and 1 Al is now 2.09 Å away), and lies 0.9 Å off the site.", "At a charge of +1, HSE06 leaves a force of 0.8 eV/Å, net of any in the perfect cell, on an atom of a localised state that misses being stable by 0.09 eV, so that state might gain up to some tenths of an eV by relaxing.", "HSE06 often makes so wide a gap too narrow, by a few tenths of an eV or, in the widest, by over 2 eV, so levels may lie further from one edge or both than is given, and one just inside the true gap may be missed."]}, "run_times": {"this_property": ["Our DFT code, r²SCAN single point (8 atoms, 5×5×5 k-mesh): 6 s on 4 vCPUs (Intel Xeon Platinum 8259CL).", "Our DFT code, HSE06 single point (8 atoms, 75 k-points): 10 s on 16 vCPUs (AMD EPYC).", "Our DFT code, r²SCAN single point with band energies (8 atoms, 245 k-points, bands at 4 k-points): 5 s on 4 vCPUs (Intel Xeon 6975P-C).", "Our DFT code, r²SCAN DFPT Γ-point phonons, permittivity and Born charges with their ground state (8 atoms, 5×5×5 k-mesh, further k-points of its own for the field's response): 36 s on 4 vCPUs (Intel Xeon Platinum 8375C).", "pydefect, finite-size charge corrections, 28 runs: 2 to 3 s each on 4 vCPUs, summing to 63 s.", "Its runs, timed or not, include those on the perfect crystal, and the semilocal search for the defect's structures."]}}